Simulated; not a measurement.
{"formula": "Sr3ScRhO6", "space_group": "R-3c", "property": "core-level shift in X-ray photoemission", "of": {"line": "Rh 3d", "reference": "rhodium, in space group 225"}, "method": {"name": "r²SCAN without spin–orbit coupling, with a core electron taken out of one atom in a supercell of 44 atoms, and the valence electrons relaxed (ΔSCF). Our own script subtracts the reference crystal's result", "program": "VASP 6.6.1, with our DFT code and pydefect 0.10.1 for a charged supercell's images", "known_error": "In our tests on 16 lines of oxides with a gap, 11 shifts were 0.4 to 1.5 eV above the measured ones, by 1.1 on average, and the others, which were Ti's and those of the narrow-gap Bi₂O₂Se, were up to 0.8 below them."}, "notes": ["The hole leaves the supercell charged. The screening part includes a correction of +0.55 eV for its periodic images, with the electrons' permittivity of 4.1 to 5.2 that our DFT code gives in r²SCAN.", "Counted from the valence band's top, as the known error's measurements of such crystals are too, a shift tells as much of that top as of the atom's charge. Counted from the Fermi level, as most spectra are, the line would lie higher by up to that top's real distance from the conduction band. The top is r²SCAN's, whose error differs between kinds of state, so a small shift between two crystals with unlike tops may be the functional's.", "A positive shift is a higher binding energy than the reference's. The initial-state part is from the level's depth in the ground state, and the screening part is positive where the hole is screened less well than in the reference. Satellites, vibrations and surfaces are left out.", "The level's depth is from the crystal's own cell, and the screening part from two runs of the supercell with the same settings, with the hole and without. There the hole's atom is a species of its own, and the others may have softer PAW files.", "The reference was calculated at its measured structure.", "The remaining notes are on the crystal's structure and ground state.", "In our tests on compounds of Rh, Ir, Pd, Pt or Au with oxygen or a halogen, the gap in r²SCAN was typically 30 to 50% narrower than HSE06's, which may itself be too wide."], "structure": {"cell": {"a": 9.681, "c": 11.036}, "sites": [["Sr", "18e", 0.3695, 0, 0.25], ["Sc", "6a", 0, 0, 0.25], ["Rh", "6b", 0, 0, 0], ["O", "36f", 0.0206, 0.1733, 0.381]], "relaxed_in": "r²SCAN", "starting_structure": "a calculated one from the Materials Project"}, "values": {"binding_energy_from_the_valence_band_top_eV": 308.62, "binding_energy_shift_eV": 1.42, "initial_state_part_eV": -0.41, "screening_part_eV": 1.83, "counted_from": "the valence band's top", "reference_counted_from": "the Fermi level"}, "ground_state": {"method": "r²SCAN", "program": "our DFT code", "energy_above_hull_meV_per_atom": 0, "magnetic_order": "none"}, "run_times": {"this_property": ["Our DFT code, r²SCAN DFPT permittivity and Born charges with their ground state (22 atoms, 80 k-points, 80-point k-mesh for the density and further k-points of its own for the field's response): 12 s on 16 vCPUs (AMD EPYC).", "pydefect, image-charge correction: 1 s on 4 vCPUs (Intel Xeon).", "Its runs, timed or not, include those on its reference."]}}